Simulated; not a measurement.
{"formula": "IrPd12Pt3", "space_group": "P4/mmm", "property": "electric field gradients and quadrupole couplings", "method": {"name": "r²SCAN", "program": "dft", "known_error": "In our tests on 74 crystals, none a known magnet or with a U, 83 quadrupole couplings lay typically 10% from the measured ones, but small ones can be far off, and in four salts with nearly degenerate d orbitals Fe's Mössbauer splittings were mostly 1.6 to 3 times too large."}, "notes": ["Spin–orbit coupling is left out, which can move the gradients at and beside Ir and Pt. In our tests it moved some heavy elements' by next to nothing, and Bi's in Bi₂Se₃ by over half.", "The gradients are those of the magnetic state, whose order, uneven filling of the orbitals or slight distortion can give a site a gradient or an asymmetry that the structure's symmetry forbids.", "The remaining notes are on the crystal's structure and ground state.", "The magnetic orders were compared without spin–orbit coupling, which is strong on Pt, and can change which is lowest."], "caution": "Some of these results are doubtful; see the notes after them.", "structure": {"cell": {"a": 3.904, "c": 15.657}, "sites": [["Ir", "1a", 0, 0, 0], ["Pd", "1c", 0.5, 0.5, 0], ["Pd", "1d", 0.5, 0.5, 0.5], ["Pd", "2h", 0.5, 0.5, 0.2487], ["Pd", "4i", 0, 0.5, 0.122], ["Pd", "4i", 0, 0.5, 0.3747], ["Pt", "1b", 0, 0, 0.5], ["Pt", "2g", 0, 0, 0.2486]], "relaxed_in": "r²SCAN", "starting_structure": "a calculated one from the Alexandria database"}, "values": {"sites": null}, "ground_state": {"method": "r²SCAN", "program": "dft", "energy_above_hull_meV_per_atom": 42, "magnetic_order": "ferromagnetic", "kind_of_order_is_decided_in_this_method": false}, "notes_on_the_results": {"notes": ["The gradients are for atoms at rest. Vzz is the tensor's principal value of largest size, in 10²¹ V/m², and η its asymmetry. C_Q is the size of eQVzz/h, for ¹⁹¹Ir, which has spin 3/2 and Q = +816 mb (Stone, IAEA, INDC(NDS)-0833, 2021). A site's number counts its element's sites in the structure's order. None is given as a value, since a gradient at Ir didn't settle.", "The gradient at Ir didn't settle, since its Vzz of about +0.62 changes by 0.35 on a coarser mesh of k-points.", "Vzz at other sites: Pd1 −3.48, Pd2 −1.15, Pd3 −1.79, Pd4 −2.84, Pd5 −1.09, Pt1 +0.14, Pt2 −0.92. Vzz at Pt1 is unsure, since it changes much with the k-points.", "At another element's site that isn't called unsure, a coarser mesh of k-points may change the gradient by up to a quarter, or by 0.04 × 10²¹ V/m² where it is small.", "The remaining notes are on the crystal's structure and ground state.", "The magnetic order is undecided, since the lowest states are too close to rank with confidence. DFT often gives a metal weak moments that the real one lacks, so this one's may not be real.", "Spin–orbit coupling takes the ground state's largest spin moment from 0.62 to 0.17 μB."]}, "run_times": {"this_property": ["r²SCAN single point with electric field gradients, 2 runs (16 atoms, spin-polarised, 800 eV cutoff): 97 s (768 k-points) and 2.5 min (392 k-points) on 16 vCPUs."]}}